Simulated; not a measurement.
{"formula": "Hf4CoRh3", "space_group": "I4/mmm", "property": "Bader charges", "method": {"name": "r²SCAN, with Bader's analysis of the density", "program": "our DFT code", "known_error": "In our tests on over 100 crystals, our DFT code's and VASP's mean charges of an element differed by 0.01 e in the median, and by about 0.3 e at most, in perchlorates, where our DFT code's match a calculation with all the electrons."}, "notes": ["Sites are numbered by element in the order of the structure's list, and are given only where an element's atoms differ by 0.05 e or more.", "A Bader charge is not an oxidation state: in a salt it's usually smaller, and in an alloy it also counts how the atoms share the space.", "Our own script averages the atoms' charges, and gives any maximum of the density on a bond between two like atoms of a non-metal or metalloid to those atoms.", "Electrons between the atoms, as in an electride, count as an atom's unless the density has a maximum there.", "The values leave out spin–orbit coupling.", "The remaining notes are on the crystal's structure and ground state.", "r²SCAN puts the magnetic metals Cr, Fe and Co too low in energy beside many of their compounds, so one that has been made can seem unstable, most of all where that element is among its competing phases.", "r²SCAN can give a metal moments that are too large, or that the real one lacks, and can choose the wrong order."], "caution": "The crystal's structure or ground state is in some doubt; see the notes after the results.", "structure": {"cell": {"a": 4.606, "c": 12.803}, "sites": [["Hf", "8g", 0, 0.5, 0.1236], ["Co", "2a", 0, 0, 0], ["Rh", "2b", 0, 0, 0.5], ["Rh", "4e", 0, 0, 0.2451]], "relaxed_in": "r²SCAN", "starting_structure": "a calculated one from the Alexandria database"}, "values": {"mean_charges_e": {"Hf": 1.56, "Co": -0.95, "Rh": -1.76}, "charges_of_unlike_sites_e": {"Rh1": -1.97, "Rh2": -1.66}, "mean_basin_volumes_Å3": {"Hf": 13.5, "Co": 16.6, "Rh": 21.7}}, "ground_state": {"method": "r²SCAN", "program": "our DFT code", "energy_above_hull_meV_per_atom": 55, "magnetic_order": "antiferromagnetic"}, "notes_on_the_results": {"notes": ["The remaining notes are on the crystal's structure and ground state.", "Against the structure on which the magnetic orders were first compared, the lowest one's relaxation strains the crystal by up to 3.5% and shifts atoms by up to 0.06 Å."]}, "run_times": {"this_property": ["Our DFT code, r²SCAN single point with Bader charges (16 atoms, 400 k-points, spin-polarised): 98 s on 16 vCPUs (AMD EPYC)."]}}